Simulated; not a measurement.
{"formula": "Cs2AcPu2O7", "space_group": "I4/mmm", "property": "electric field gradients and quadrupole couplings", "method": {"name": "r²SCAN+U (U = 1 eV on Pu)", "program": "dft", "known_error": "In our tests on 74 crystals, none a known magnet or with a U, 83 quadrupole couplings lay typically 10% from the measured ones, but small ones can be far off, and in four salts with nearly degenerate d orbitals Fe's Mössbauer splittings were mostly 1.6 to 3 times too large."}, "notes": ["The gradients are for atoms at rest. Vzz is the tensor's principal value of largest size. A coupling is the size of eQVzz/h, for the isotope's tabulated quadrupole moment Q (Stone, IAEA, INDC(NDS)-0833, 2021). A site's number counts its element's sites in the structure's order.", "Spin–orbit coupling is left out, which can move the gradients at and beside Pu. In our tests it moved some heavy elements' by next to nothing, and Bi's in Bi₂Se₃ by over half.", "We haven't compared a gradient at Ac with measurement, so the known error doesn't cover it.", "The remaining notes are on the crystal's structure and ground state.", "r²SCAN+U can choose the wrong magnetic order, or give one to a crystal that really has none."], "caution": "Some of these results are doubtful; see the notes after them.", "values": {"sites": {"Cs": {"Vzz_1e21_V_per_m2": 4.32, "asymmetry": 0.01, "isotope": "133Cs", "quadrupole_coupling_size_MHz": 0.358, "highest_NQR_line_MHz": 0.077}, "Ac": {"Vzz_1e21_V_per_m2": 6.75, "asymmetry": 0.7}, "Pu": {"Vzz_1e21_V_per_m2": null}, "O1": {"Vzz_1e21_V_per_m2": 5.25, "asymmetry": 0.15, "Vzz_axis": "towards a neighbouring Pu", "isotope": "17O", "quadrupole_coupling_size_MHz": 3.25, "highest_NQR_line_MHz": 0.971}, "O2": {"Vzz_1e21_V_per_m2": 1.1, "asymmetry": 1.0, "isotope": "17O", "quadrupole_coupling_size_MHz": 0.679, "highest_NQR_line_MHz": 0.18}, "O3": {"Vzz_1e21_V_per_m2": 2.11, "asymmetry": 0.19, "isotope": "17O", "quadrupole_coupling_size_MHz": 1.31, "highest_NQR_line_MHz": 0.389}}}, "structure": {"cell": {"a": 4.396, "c": 23.642}, "sites": [["Cs", "4e", 0, 0, 0.1933], ["Ac", "2a", 0, 0, 0], ["Pu", "4e", 0, 0, 0.4089], ["O", "2b", 0, 0, 0.5], ["O", "4e", 0, 0, 0.3236], ["O", "8g", 0, 0.5, 0.0732]], "relaxed_in": "r²SCAN+U (U = 1 eV on Pu)", "starting_structure": "a calculated one from the Alexandria database"}, "ground_state": {"method": "r²SCAN+U", "program": "dft", "energy_above_hull_meV_per_atom": 39, "magnetic_order": "ferromagnetic", "kind_of_order_is_decided_in_this_method": false}, "notes_on_the_results": {"notes": ["In 10²¹ V/m², Vzz comes out as −3.76 (asymmetry 0.05) at Pu. That isn't given as a value, since the f shell may be partly filled, and this calculation can't be relied on for which of its orbitals are filled.", "By Löwdin's projections, O1's p orbital along the axis of Vzz holds 1.46 electrons, and the two across it 1.63 each on average; O2's p orbital along the axis of Vzz holds 1.54 electrons, and the two across it 1.61 each on average; O3's p orbital along the axis of Vzz holds 1.60 electrons, and the two across it 1.62 each on average. These counts move charge from anions to cations, so they compare only between sites with like neighbours, and to about 0.03 electron. In our tests an imbalance of under 0.2 electron followed the gradient poorly.", "The gradients are those of the magnetic state, whose order, uneven filling of the orbitals or slight distortion can give a site a gradient or an asymmetry that the structure's symmetry forbids. Where it makes a site's atoms differ, the largest is given. Vzz runs from +0.75 to +2.11 at O3. An NQR line leaves out the hyperfine field of that order, which would split it.", "Where the asymmetry is near 1, Vzz's sign and axis say little.", "The remaining notes are on the crystal's structure and ground state.", "The ground state's moments on plutonium are the spins alone, without the orbital moments that spin–orbit coupling brings. The real moments on plutonium, and their order, may be quite different, or they may vanish.", "The magnetic order is undecided, since the lowest states are too close to rank with confidence.", "An order of the f orbitals strains the crystal by up to 0.2% and shifts atoms by up to 0.05 Å, which is averaged out in the structure that is given.", "The electrons with a U may settle in several states, and this is the lowest that a search found in this cell."]}, "run_times": {"this_property": ["r²SCAN+U single point with electric field gradients (12 atoms, 200 k-points, spin-polarised): 64 s on 16 vCPUs (Intel Xeon).", "r²SCAN+U single point (12 atoms, 200 k-points, spin-polarised): 21 s on 16 vCPUs (AMD EPYC).", "Together these used 23 vCPU-minutes."]}}